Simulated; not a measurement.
{"formula": "Y10Ga3Si3", "space_group": "P-62m", "property": "orbital make-up of the electronic states", "method": {"name": "r²SCAN, with Löwdin's projections of the states", "program": "our DFT code", "known_error": "In our tests on 61 crystals, our DFT code and VASP agreed within 0.05 eV on a centre and 1 point on a share nine times in ten, but another choice of orbitals often changes a share by 10 to 60% of itself, and typically moves a centre by 0.1 eV, or by 0.3 for an early metal's d and 0.7 for a metal's p."}, "notes": ["Our DFT code projects the states on free atoms' orbitals, made orthogonal by Löwdin's method, and our own script averages over energy, so counts and shares are approximate.", "A shell's centre is the mean energy of the middle 80% of its filled states, over all its element's atoms, and its marks are the means around their 10% and 90% points. Its count includes its share of the bonds, so a formally empty shell has one too.", "Energies are from the Fermi level, and states are counted down to −17 eV. A shell may have gaps between its marks, so its centre is a mean and needn't be a level. Weight in a distant band can pull a mark far out, and the centre too.", "Densities of states are of both spins, and are converged to about 5%, except beside narrow peaks and in dips. Those at the Fermi level are averaged over about 0.1 eV, so beside a steep edge they take in its tail.", "The rest of the states lies in shells that aren't named, such as most elements' outer s, or in no orbital, as between the atoms. Most metals' empty p shells aren't projected on, so their neighbours' counts and shares take in part of that weight.", "The d shell of Y is wide enough to take in part of the neighbours' states, so its weight in the filled states and at the Fermi level can be too high."], "caution": "The crystal's structure or ground state is in some doubt; see the notes after the results.", "structure": {"cell": {"a": 8.502, "c": 6.554}, "sites": [["Y", "3f", 0.2442, 0, 0], ["Y", "3g", 0.7541, 0, 0.5], ["Y", "4h", "1/3", "2/3", 0.2482], ["Ga", "3f", 0.6014, 0, 0], ["Si", "3g", 0.395, 0, 0.5]], "relaxed_in": "r²SCAN", "starting_structure": "a calculated one, made by putting other elements into a structure from the Materials Project or the Crystallography Open Database and relaxing it with the learned potential PET-OMat"}, "values": {"filled_shells": {"Y 4d": {"electrons_per_atom": 1.9, "centre_eV": -1.58, "lower_mark_eV": -5.3, "upper_mark_eV": -0.3}, "Ga 4s": {"electrons_per_atom": 1.2, "centre_eV": -5.94, "lower_mark_eV": -6.6, "upper_mark_eV": -4.2}, "Ga 4p": {"electrons_per_atom": 2.6, "centre_eV": -1.25, "lower_mark_eV": -3.1, "upper_mark_eV": -0.3}, "Si 3p": {"electrons_per_atom": 3.2, "centre_eV": -2.02, "lower_mark_eV": -3.3, "upper_mark_eV": -0.8}}, "states_at_the_fermi_level_per_eV_per_atom": 0.45, "mean_states_per_eV_per_atom_in_ranges_from_the_fermi_level": {"−1.5 to 0 eV": 0.85, "−0.3 to 0 eV": 0.52, "0 to 0.3 eV": 0.61, "0 to 1.5 eV": 0.73}, "shares_at_the_fermi_level_percent": {"Y 4d": 75, "Ga 4p": 12, "Si 3p": 5, "the rest": 8}, "states_at_the_fermi_level_per_eV_per_atom_of_its_element": {"Y 4d": 0.54, "Ga 4s": 0.005, "Ga 4p": 0.28, "Si 3p": 0.12}}, "ground_state": {"method": "r²SCAN", "program": "our DFT code", "energy_above_hull_meV_per_atom": 10, "magnetic_order": "ferrimagnetic", "kind_of_order_is_decided_in_this_method": false}, "notes_on_the_results": {"notes": ["Within 1.5 eV of the Fermi level the density of states, per eV and atom and averaged over about 0.1 eV, is highest (1.37) at −0.70 eV. It stays above half of that from −1.33 to −0.23 eV. Within 1.5 eV of the Fermi level it is lowest (0.42) at −0.10 eV.", "The remaining notes are on the crystal's structure and ground state.", "The magnetic order is undecided, since the lowest states are too close to rank with confidence. DFT often gives a metal weak moments that the real one lacks, so this one's may not be real."]}, "run_times": {"this_property": ["Our DFT code, r²SCAN single point with density of states, 2 runs (16 atoms, 810-point k-mesh for the density of states, spin-polarised): 1.9 min (150 k-points) and 3.1 min (8×8×8 k-mesh) on 16 vCPUs (AMD EPYC)."]}}